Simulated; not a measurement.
{"formula": "La2YRh4As3", "space_group": "P-4m2", "property": "Bader charges", "method": {"name": "r²SCAN, with Bader's analysis of the density", "program": "our DFT code", "known_error": "In our tests on over 100 crystals, our DFT code's and VASP's mean charges of an element differed by 0.01 e in the median, and by about 0.3 e at most, in perchlorates, where our DFT code's match a calculation with all the electrons."}, "notes": ["Sites are numbered by element in the order of the structure's list, and are given only where an element's atoms differ by 0.05 e or more.", "A Bader charge is not an oxidation state: in a salt it's usually smaller, and in an alloy it also counts how the atoms share the space.", "Our own script averages the atoms' charges, and gives any maximum of the density on a bond between two like atoms of a non-metal or metalloid to those atoms.", "Electrons between the atoms, as in an electride, count as an atom's unless the density has a maximum there."], "structure": {"cell": {"a": 4.144, "c": 11.469}, "sites": [["La", "2g", 0, 0.5, 0.2716], ["Y", "1a", 0, 0, 0], ["Rh", "1c", 0.5, 0.5, 0.5], ["Rh", "1d", 0, 0, 0.5], ["Rh", "2g", 0, 0.5, 0.8379], ["As", "1b", 0.5, 0.5, 0], ["As", "2g", 0, 0.5, 0.6243]], "relaxed_in": "r²SCAN", "starting_structure": "a calculated one from the Alexandria database"}, "values": {"mean_charges_e": {"La": 1.54, "Y": 1.58, "Rh": -0.7, "As": -0.62}, "charges_of_unlike_sites_e": {"Rh1": -0.38, "Rh2": -0.38, "Rh3": -1.02, "As1": -1.09, "As2": -0.39}, "mean_basin_volumes_Å3": {"La": 21.1, "Y": 14.8, "Rh": 20.1, "As": 19.8}}, "ground_state": {"method": "r²SCAN", "program": "our DFT code", "energy_above_hull_meV_per_atom": 88, "magnetic_order": "none"}, "run_times": {"this_property": ["Our DFT code, r²SCAN single point with Bader charges (10 atoms, 432 k-points): 72 s on 4 vCPUs (Intel Xeon)."]}}